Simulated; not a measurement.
{"material": "amorphous SiO₂/largely crystalline HfO₂ with an oxide layer of 75% Ac and 25% Gd", "family": "dipole layers between amorphous silica and largely crystalline hafnia", "design": {"dopant": "Gd", "codopant": "Ac", "share": 75}, "added_cations_1e14_per_cm2": {"Ac": 5.44, "Gd": 1.81}, "method": "Learned potentials made this structure. NEP89 quenched the two films, and PET-MAD relaxed them, and then, with every mass set to 25 u, melted the middle of the stack at 5000 K, held it at 3200 K for 4.5 ps, cooled it to 1400 K in 9 ps and then to 100 K, and relaxed it. r²SCAN in VASP at 420 eV (PAW, Γ point, dipole correction) then relaxed it for up to 12 steps, towards 0.12 eV/Å. Atoms tagged 0 stayed where the potentials put them, and those tagged 2 moved as one body. A threshold shift is the vacuum step of a blank, which is the same stack with a layer of HfO₂, less this stack's. The learned potential is poor for open 4f shells, so it melted Y in place of Gd, and only the DFT relaxation tells the two apart. There Gd is trivalent, with its 4f electrons held in the core, so their levels are left out of the gap. Our DFT code has no PAW file of Eu, Gd or Yb with 4f in the core, so VASP calculated these cells. The undoped ones are our DFT code's.", "check_against_measurements": "This method missed its check: for six elements, differences between mean shifts were 0.32 V off, where 0.25 was allowed and predicting no change gives 0.44. That supports a large change's direction, and not its size. The other quantities are unchecked. No measured shift was compared for Ac. Measured with Gd alone, in other stacks: about −0.35 V from a cap of unknown dose, though +0.11 V without the gate's silicon overlayer (Caraveo-Frescas et al., Applied Physics Letters, 2012).", "limits": "There is no silicon channel, gate metal or fixed charge, and the layer was put at the interface by hand. The potentials have no explicit long-range electrostatics. PET-MAD's energies favour large dipoles more than r²SCAN's do, so it probably exaggerates differences between layers. The slab's free faces can set its gap. The melt's height is fixed by an assumed volume for each oxide, which the added thickness mostly repeats.", "note": "This is one small glass. Its step scatters from glass to glass by 0.6 to 1.2 V, depending on the layer, so only the mean of many is a prediction. A state's shares are of its weight inside VASP's PAW spheres, and another division would give other shares.", "zero_of_the_shifts": "The blank only adds HfO₂ to HfO₂, which should shift nothing, yet its vacuum step lies 0.26 ± 0.05 V from that of the stack with no layer, for an unknown cause. So the zero of these shifts is unsure by about that much, and those from the blank were mostly more negative than the measured ones.", "threshold_shift_of_all_cells_V": {"mean": -0.62, "standard_error": 0.065, "cells": 128, "mean_from_the_stack_with_no_layer": -0.355}, "r2SCAN": {"vacuum_step_hafnia_less_silica_eV": -0.933, "slab_gap_eV": 3.964, "highest_filled_state_shares": {"O": 0.94, "Si": 0.01, "Hf": 0.02, "Ac": 0.04, "Gd": 0.0}, "lowest_empty_state_shares": {"O": 0.15, "Si": 0.0, "Hf": 0.84, "Ac": 0.0, "Gd": 0.0}, "threshold_shift_V": -0.45, "largest_force_left_eV_per_angstrom": 0.131, "dopants": {"Ac": {"effective_coordination_number": 6.61, "oxygen_bond_angstrom": 2.587, "share_of_its_oxygens_on_Si": 0.34, "share_of_its_oxygens_on_Hf": 0.69}, "Gd": {"effective_coordination_number": 5.13, "oxygen_bond_angstrom": 2.277, "share_of_its_oxygens_on_Si": 0.36, "share_of_its_oxygens_on_Hf": 0.55}}, "Si_O_Si_bridges": 41, "oxygens_on_one_Si": 13, "O_O_bonds": 0}, "structure_from_the_learned_potentials": {"cell_angstrom": [10.5, 10.5, 30.0], "elements": "O O O O O O O O Si O Si O O O Si O Si O O Si O Si O O Si Si Si O O O Si O O O Si O Si O O O Si O O O O O O O O Si Si Si Si O Si O O O O Si O O Si O Si O Si O O O Si Si Hf O O Hf Hf O O O O Hf O O O O O Hf O Hf O O O O Hf O O Hf O Hf O Hf O O O O O O Hf O O O O Hf Hf Hf O Hf O O Hf O O O Hf O Hf O O O Hf Hf O O Hf O Hf O O O Hf O Hf O O O O Ac O Ac O Gd Ac Gd O O O Ac O O O Ac O Ac", "tags": "00101010110110110010100000011110010101010110100010100010111100111010101121212222121221211112112121121212221122221211212211212212212211211112121111111111111111111111", "positions_angstrom": [[5.346, 7.885, 5.622], [6.791, 5.822, 6.022], [8.431, 9.573, 10.498], [0.037, 2.566, 6.838], [6.213, 5.699, 12.66], [3.437, 4.273, 8.257], [8.541, 4.53, 12.496], [1.665, 0.792, 5.87], [5.373, 10.17, 12.765], [7.018, 1.466, 10.405], [1.586, 2.216, 6.632], [7.394, 5.066, 10.169], [1.166, 9.544, 10.363], [2.336, 8.826, 7.368], [8.078, 0.571, 9.583], [10.426, 2.61, 11.732], [7.77, 0.373, 6.47], [4.191, 5.452, 5.998], [5.658, 2.852, 12.092], [1.474, 7.513, 7.844], [6.238, 0.695, 13.665], [8.383, 5.905, 6.292], [7.542, 0.557, 8.066], [5.347, 9.317, 7.818], [9.937, 8.491, 6.082], [5.214, 8.133, 8.933], [2.143, 9.734, 6.007], [1.136, 4.535, 12.332], [6.419, 8.977, 12.319], [3.862, 8.428, 9.865], [10.267, 10.229, 10.859], [5.153, 6.782, 8.017], [8.458, 3.424, 8.157], [0.985, 4.945, 16.337], [2.932, 2.97, 9.072], [4.884, 0.39, 11.362], [5.375, 6.476, 6.42], [8.168, 7.108, 11.631], [8.534, 5.994, 7.917], [2.308, 7.762, 11.971], [9.028, 3.075, 6.659], [6.33, 3.733, 14.603], [9.955, 4.696, 9.897], [8.937, 9.77, 6.171], [1.771, 3.44, 10.074], [9.098, 7.178, 5.545], [3.725, 9.862, 5.566], [1.899, 6.135, 7.065], [9.689, 0.87, 9.793], [8.52, 4.809, 9.027], [7.356, 8.408, 11.16], [2.922, 4.879, 6.826], [5.168, 9.394, 6.19], [10.449, 7.977, 7.536], [5.061, 6.667, 16.659], [0.84, 8.941, 5.303], [6.504, 8.066, 9.85], [10.35, 3.1, 14.313], [10.209, 10.379, 12.419], [0.855, 2.982, 13.083], [6.382, 10.398, 5.756], [2.355, 1.893, 8.018], [2.32, 8.272, 10.453], [4.277, 2.366, 9.795], [5.614, 5.128, 14.078], [8.192, 1.866, 5.962], [5.389, 1.864, 10.889], [2.261, 3.598, 6.034], [1.643, 7.211, 9.417], [8.988, 4.465, 5.807], [0.462, 3.914, 10.867], [7.584, 5.546, 11.766], [3.935, 2.485, 24.272], [7.818, 5.988, 19.73], [2.646, 4.238, 24.642], [5.034, 10.136, 17.427], [1.269, 4.236, 23.172], [0.147, 9.487, 22.876], [7.927, 5.98, 22.682], [7.922, 9.482, 22.681], [2.113, 2.059, 13.338], [3.932, 9.485, 24.273], [6.71, 9.63, 18.633], [5.4, 5.986, 22.874], [5.086, 7.735, 24.693], [3.311, 0.176, 16.176], [2.673, 9.485, 22.69], [2.678, 6.004, 20.49], [8.632, 4.562, 16.896], [8.314, 6.294, 17.783], [6.67, 2.533, 18.924], [7.891, 7.734, 24.634], [6.587, 0.814, 21.063], [2.091, 5.556, 18.694], [1.269, 7.738, 23.174], [10.421, 2.117, 18.168], [2.641, 0.735, 24.644], [0.237, 9.522, 20.447], [1.812, 2.54, 16.348], [3.937, 5.985, 24.27], [4.134, 7.188, 19.932], [6.52, 4.236, 23.167], [3.726, 0.434, 18.715], [10.332, 7.738, 24.697], [5.088, 4.235, 24.695], [2.643, 7.738, 24.646], [8.591, 2.059, 15.97], [4.473, 3.367, 16.833], [9.18, 9.485, 24.265], [2.677, 5.989, 22.689], [0.15, 2.487, 22.876], [5.396, 9.487, 22.877], [9.068, 7.925, 16.989], [9.182, 2.486, 24.266], [10.243, 3.263, 16.368], [0.64, 2.684, 20.069], [5.083, 0.736, 24.697], [2.712, 4.209, 17.302], [7.89, 0.738, 24.63], [10.33, 0.736, 24.694], [9.593, 6.172, 20.674], [9.06, 0.207, 19.976], [7.893, 4.238, 24.643], [1.075, 7.529, 20.965], [6.513, 0.737, 23.165], [7.924, 2.494, 22.682], [7.413, 9.472, 20.483], [0.152, 5.988, 22.881], [10.334, 4.234, 24.696], [1.049, 0.88, 20.974], [1.267, 0.736, 23.172], [9.182, 5.984, 24.268], [1.301, 4.365, 21.051], [3.577, 6.039, 16.648], [6.516, 7.737, 23.164], [9.129, 8.192, 20.522], [1.942, 0.826, 17.504], [10.094, 6.185, 18.798], [6.463, 7.762, 21.071], [2.675, 2.483, 22.69], [5.756, 6.046, 20.117], [5.397, 2.487, 22.876], [7.754, 2.606, 20.546], [6.573, 4.106, 21.082], [4.014, 4.889, 13.913], [4.023, 9.826, 13.548], [6.091, 0.97, 16.49], [7.979, 2.353, 13.248], [1.571, 7.615, 14.802], [4.26, 2.072, 14.613], [4.214, 4.659, 20.331], [6.73, 3.114, 16.842], [4.373, 2.248, 20.298], [2.318, 6.184, 13.459], [0.585, 10.453, 16.192], [2.335, 2.737, 18.924], [4.962, 8.266, 16.736], [1.671, 9.881, 14.044], [5.881, 6.208, 15.301], [9.394, 3.713, 20.36], [0.972, 9.649, 18.654], [1.196, 7.339, 17.166], [6.067, 6.112, 17.913], [8.857, 10.465, 17.276]]}, "structure_after_r2SCAN": {"cell_angstrom": [10.5, 10.5, 30.0], "elements": "O O O O O O O O Si O Si O O O Si O Si O O Si O Si O O Si Si Si O O O Si O O O Si O Si O O O Si O O O O O O O O Si Si Si Si O Si O O O O Si O O Si O Si O Si O O O Si Si Hf O O Hf Hf O O O O Hf O O O O O Hf O Hf O O O O Hf O O Hf O Hf O Hf O O O O O O Hf O O O O Hf Hf Hf O Hf O O Hf O O O Hf O Hf O O O Hf Hf O O Hf O Hf O O O Hf O Hf O O O O Ac O Ac O Gd Ac Gd O O O Ac O O O Ac O Ac", "tags": "00101010110110110010100000011110010101010110100010100010111100111010101121212222121221211112112121121212221122221211212211212212212211211112121111111111111111111111", "positions_angstrom": [[5.346, 7.885, 5.622], [6.791, 5.822, 6.022], [8.404, 9.711, 10.457], [0.037, 2.566, 6.838], [6.267, 5.918, 12.458], [3.437, 4.273, 8.257], [8.653, 4.73, 12.426], [1.665, 0.792, 5.87], [5.569, 10.235, 12.67], [7.138, 1.725, 10.308], [1.586, 2.216, 6.632], [7.39, 5.069, 10.138], [1.203, 9.571, 10.336], [2.336, 8.826, 7.368], [8.115, 0.68, 9.556], [10.438, 2.726, 11.627], [7.77, 0.373, 6.47], [4.191, 5.452, 5.998], [5.593, 2.872, 12.056], [1.474, 7.513, 7.844], [6.479, 0.764, 13.511], [8.383, 5.905, 6.292], [7.542, 0.557, 8.066], [5.347, 9.317, 7.818], [9.937, 8.491, 6.082], [5.214, 8.133, 8.933], [2.143, 9.734, 6.007], [1.177, 4.666, 12.202], [6.527, 8.938, 12.336], [3.862, 8.4, 9.85], [10.331, 10.333, 10.773], [5.153, 6.782, 8.017], [8.458, 3.424, 8.157], [1.145, 5.355, 15.808], [2.932, 2.97, 9.072], [5.205, 0.341, 11.163], [5.375, 6.476, 6.42], [8.326, 7.205, 11.432], [8.534, 5.994, 7.917], [2.296, 7.787, 11.992], [9.028, 3.075, 6.659], [6.405, 4.035, 14.378], [9.98, 4.8, 9.808], [8.937, 9.77, 6.171], [1.752, 3.478, 10.002], [9.098, 7.178, 5.545], [3.725, 9.862, 5.566], [1.899, 6.135, 7.065], [9.752, 0.914, 9.66], [8.52, 4.809, 9.027], [7.412, 8.48, 11.091], [2.922, 4.879, 6.826], [5.168, 9.394, 6.19], [10.449, 7.977, 7.536], [5.126, 7.09, 16.368], [0.84, 8.941, 5.303], [6.521, 8.107, 9.817], [10.461, 3.259, 14.165], [10.205, 10.573, 12.314], [0.935, 3.117, 12.927], [6.382, 10.398, 5.756], [2.355, 1.893, 8.018], [2.331, 8.251, 10.473], [4.267, 2.351, 9.781], [5.654, 5.412, 13.884], [8.192, 1.866, 5.962], [5.473, 1.908, 10.807], [2.261, 3.598, 6.034], [1.636, 7.215, 9.416], [8.988, 4.465, 5.807], [0.481, 4.041, 10.786], [7.672, 5.692, 11.666], [3.955, 3.066, 23.961], [7.841, 6.554, 19.479], [2.666, 4.819, 24.331], [5.07, 10.566, 17.156], [1.29, 4.818, 22.862], [0.167, 10.068, 22.565], [7.947, 6.561, 22.371], [7.942, 10.063, 22.37], [2.209, 2.206, 13.114], [3.952, 10.066, 23.962], [6.727, 10.108, 18.38], [5.42, 6.567, 22.564], [5.106, 8.316, 24.383], [3.356, 0.525, 15.939], [2.694, 10.066, 22.379], [2.702, 6.519, 20.171], [8.761, 5.025, 16.645], [8.359, 6.741, 17.535], [6.677, 3.031, 18.694], [7.912, 8.315, 24.323], [6.647, 1.351, 20.786], [2.139, 6.01, 18.378], [1.289, 8.319, 22.863], [10.481, 2.614, 17.919], [2.661, 1.316, 24.333], [0.266, 10.061, 20.19], [1.877, 2.969, 16.15], [3.957, 6.566, 23.959], [4.147, 7.71, 19.581], [6.541, 4.818, 22.856], [3.775, 0.899, 18.436], [10.352, 8.319, 24.387], [5.108, 4.817, 24.384], [2.664, 8.319, 24.335], [8.646, 2.512, 15.765], [4.519, 3.826, 16.647], [9.2, 10.066, 23.954], [2.697, 6.57, 22.378], [0.17, 3.068, 22.565], [5.416, 10.068, 22.566], [9.073, 8.379, 16.789], [9.202, 3.067, 23.955], [10.305, 3.694, 16.13], [0.683, 3.227, 19.768], [5.103, 1.318, 24.386], [2.779, 4.662, 16.988], [7.91, 1.319, 24.319], [10.35, 1.317, 24.383], [9.606, 6.715, 20.415], [9.092, 0.666, 19.653], [7.913, 4.82, 24.332], [1.135, 8.097, 20.68], [6.533, 1.318, 22.854], [7.944, 3.075, 22.371], [7.457, 10.005, 20.197], [0.173, 6.569, 22.57], [10.355, 4.816, 24.385], [1.044, 1.434, 20.699], [1.287, 1.318, 22.861], [9.202, 6.565, 23.957], [1.251, 4.97, 20.764], [3.617, 6.505, 16.294], [6.536, 8.318, 22.853], [9.17, 8.706, 20.322], [2.0, 1.236, 17.216], [10.12, 6.653, 18.558], [6.462, 8.324, 20.784], [2.695, 3.064, 22.38], [5.773, 6.601, 19.838], [5.418, 3.068, 22.566], [7.772, 3.166, 20.275], [6.619, 4.684, 20.793], [4.065, 5.118, 13.781], [4.162, 10.066, 13.397], [6.105, 1.43, 16.254], [8.104, 2.523, 13.156], [1.524, 8.026, 14.727], [4.416, 2.338, 14.337], [4.238, 5.227, 20.143], [6.775, 3.631, 16.612], [4.418, 2.766, 19.96], [2.164, 6.272, 13.725], [0.651, 10.861, 15.963], [2.377, 3.303, 18.693], [5.096, 8.691, 16.453], [1.788, 10.138, 13.797], [5.962, 6.536, 15.057], [9.414, 4.202, 20.02], [1.038, 10.15, 18.429], [1.209, 7.891, 17.014], [6.096, 6.525, 17.651], [8.884, 10.903, 17.017]]}, "run_times": ["melt and quench of 2 cells with the learned potential PET-MAD, 64 runs (164 atoms): 2,941 to 5,178 s each on 4 vCPUs (AMD EPYC, Intel Xeon).", "r²SCAN relaxation in VASP, 128 runs (164 atoms): 1,108 to 4,688 s each on 16 vCPUs (AMD EPYC, Intel Xeon).", "HSE06 single point in VASP, 4 runs (164 atoms): 1,620 to 2,258 s each on 16 vCPUs (AMD EPYC, Intel Xeon)."]}